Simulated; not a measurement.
{"formula": "Ba3Zn5", "space_group": "P6_3/mmc", "property": "relaxed structure and formation energy", "method": {"name": "r²SCAN", "program": "dft", "known_error": "On alloys and other crystals with few anions or none in our tests, it missed measured formation enthalpies by 0.05 eV per atom and volumes by 1.5% on average. Its competing phases and elements may have used any of our builds. Put on one zero, their energies agreed within 0.13 meV per atom in nine of ten, but about one magnetic run in fifty ended in another state."}, "notes": ["A learned potential took the relaxation's first steps, and DFT finished it. No distortion of lower symmetry was looked for, except any that an order of spins or orbitals brings, so the crystal may be unstable against one.", "The hull is built from a list of measured and predicted phases of these elements, in the same method. Most of those were relaxed by a learned potential and then loosely by DFT, which in a few left the potential's cell as it was.", "The states at the Fermi level are averaged over about 0.1 eV.", "A label such as Ba1 counts that element's sites, in the structure's order.", "The formation energy is relative to bcc Ba and hcp Zn.", "Our list of phases has no other structure of this formula, so none was compared."], "values": {"formation_energy_eV_per_atom": -0.21, "energy_above_hull_meV_per_atom": 10, "cohesive_energy_eV_per_atom": 1.89, "band_gap_eV": 0.0, "states_at_fermi_level_per_eV_per_atom": 0.67, "unenhanced_sommerfeld_coefficient_mJ_per_K2_per_mol_of_atoms": 1.59, "density_g_per_cm3": 5.55, "volume_Å3_per_atom": 27.63, "magnetic_order": "none", "dimensions_of_bonding": 3, "is_polar": false, "nearest_neighbours_Å": {"Zn–Zn": 2.56, "Ba–Zn": 3.5}, "neighbours": {"Ba1": "12 Zn (6 at 3.73 and 6 at 3.99 Å) and 6 Ba at 3.88 Å", "Ba2": "10 Zn (1 at 3.50, 3 at 3.54 and 6 at 3.55 Å) and 4 Ba (1 at 3.59 and 3 at 3.88 Å)", "Zn1": "3 Zn at 2.57 Å and 7 Ba (1 at 3.50, 3 at 3.54 and 3 at 3.99 Å) [1 more Zn at 3.09 Å]", "Zn2": "4 Zn (2 at 2.56 and 2 at 2.57 Å) and 6 Ba (4 at 3.55 and 2 at 3.73 Å) [2 more Zn at 3.55 Å]"}, "lowest_mixture_of_other_formulas": [{"formula": "Ba2Zn3", "space_group": "Immm", "share_of_atoms": 0.893, "formation_energy_eV_per_atom": -0.215, "structure_is_from": "Alexandria"}, {"formula": "BaZn5", "space_group": "Cmcm", "share_of_atoms": 0.107, "formation_energy_eV_per_atom": -0.26, "structure_is_from": "the Materials Project"}], "energy_above_that_mixture_meV_per_atom": 10}, "structure": {"cell": {"a": 6.108, "c": 13.685}, "sites": [["Ba", "2a", 0, 0, 0], ["Ba", "4f", "1/3", "2/3", 0.1187], ["Zn", "4f", "1/3", "2/3", 0.6369], ["Zn", "6h", 0.8604, 0.7208, 0.25]], "relaxed_in": "r²SCAN", "before_relaxation": {"source": "a calculated one, made by putting other elements into a structure from the Materials Project or the Crystallography Open Database and relaxing it with the learned potential PET-OMat", "space_group": "P6_3/mmc", "cell": {"a": 6.192, "c": 13.855}, "sites": [["Ba", "2a", 0, 0, 0], ["Ba", "4f", "1/3", "2/3", 0.117], ["Zn", "4f", "1/3", "2/3", 0.633], ["Zn", "6h", 0.8587, 0.7174, 0.25]]}}, "notes_on_the_results": {"notes": ["No lower state came from starting with parallel or opposed spins."]}, "run_times": {"relaxation_and_ground_state": ["The learned potential PET-MAD, first guess at the structure, which DFT may not use (16 atoms): 16 s on 4 vCPUs (AMD EPYC).", "r²SCAN single point, 8 runs (16 atoms): from 13 s (108 k-points, light settings) to 32 s (108 k-points, spin-polarised, light settings) on 4 vCPUs (AMD EPYC), summing to 3.2 min.", "r²SCAN single point, 3 runs (spin-polarised, light settings): from 9 s (16 atoms, 108 k-points) to 27 s (32 atoms, 54 k-points) on 16 vCPUs (AMD EPYC), summing to 47 s.", "r²SCAN relaxation (16 atoms, 108 k-points, 5 steps): 11 s on 16 vCPUs (AMD EPYC).", "r²SCAN single point with band energies (16 atoms, 147 k-points, bands at 72 k-points): 16 s on 16 vCPUs (AMD EPYC).", "Together these used 34 vCPU-minutes."]}}